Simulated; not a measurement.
{"formula": "CaZnSi", "space_group": "P6_3/mmc", "property": "surface energy and work function", "of": {"face": "(0 0 0 1)", "terminations": ["ZnSi, with Ca at 2.07 Å beneath it as cut", "Ca, with ZnSi at 2.07 Å beneath it as cut"]}, "method": {"name": "r²SCAN on a slab", "program": "dft", "known_error": "In our r²SCAN tests, work functions were 0.2 eV too low on average and up to 0.7 (37 faces of 16 crystals), and five elements' mean surface energies within 21% of measurement; compounds' are untested."}, "notes": ["The surface stress is rough: in our test on one face of a metal, it went from 0.8 to 1.9 N/m with the mesh and the thickness.", "The cut breaks 19.7 Ca–Si (3.19 Å) and 19.7 Ca–Zn (3.19 Å) bonds per nm², for the two new faces together.", "The slab's two sides differ, so its energy and stress are their means, and any pair of numbers is in the order of the terminations.", "The slab is bare and stoichiometric. A learned potential (PET-OMat) chose its cut and starting positions, from which r²SCAN relaxed it, with its middle held. A reconstruction may have been missed, and no other thickness was tried."], "caution": "The crystal's structure or ground state is in some doubt; see the notes after the results.", "values": {"mean_surface_energy_J_per_m2": 1.34, "work_function_eV": [5.18, 3.21], "mean_tensile_surface_stress_averaged_over_directions_N_per_m": 0.9, "outer_atoms_move_out_from_slab_middle_A": [{"Zn": 0.16, "Si": -0.09}, {"Ca": -0.09}]}, "structure": {"cell": {"a": 4.195, "c": 8.285}, "sites": [["Ca", "2a", 0, 0, 0], ["Zn", "2c", "1/3", "2/3", 0.25], ["Si", "2d", "1/3", "2/3", 0.75]], "relaxed_in": "r²SCAN", "starting_structure": "a calculated one from the Materials Project", "slab": {"atoms": 12, "thickness_A": 16.6, "surface_cell": {"a": 4.19, "b": 4.19, "gamma": 120.0}}}, "ground_state": {"method": "r²SCAN", "program": "dft", "energy_above_hull_meV_per_atom": 0, "magnetic_order": "none"}, "notes_on_the_results": {"notes": ["Another cut of this face gives 1.04 J/m².", "The remaining notes are on the crystal's structure and ground state.", "Learned potentials relaxed some other structures of this formula and put them higher, and DFT didn't calculate them, so one may still be lower."]}, "run_times": {"this_property": ["The learned potential PET-OMat, first guess at the structure, which DFT may not use (6 atoms): 8 s on 4 vCPUs (Intel Xeon).", "The learned potential PET-OMat, screening and relaxations of candidate slabs, 3 runs (at most 112 atoms): from 28 s (1 face) to 3.7 min (13 faces) on 16 vCPUs (Intel Xeon), summing to 5.1 min.", "r²SCAN relaxation in a fixed cell, 5 runs (cell with vacuum, 5 steps): from 14 s (12 atoms, 81 k-points) to 55 s (24 atoms, 45 k-points) on 16 vCPUs (AMD EPYC), summing to 3.0 min.", "r²SCAN single point, 5 runs: from 20 s (12 atoms, 832 k-points) to 49 s (24 atoms, 91 k-points, cell with vacuum) on 16 vCPUs (AMD EPYC), summing to 3.2 min.", "r²SCAN single point, 4 runs: from 11 s (6 atoms, 1,352 k-points) to 53 s (6 atoms, 1,560 k-points) on 4 vCPUs (AMD EPYC), summing to 2.4 min.", "Together these used 3.2 vCPU-hours.", "These runs were for 5 cuts of its faces together."]}}